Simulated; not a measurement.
{"property": "formation energy and charge levels of a defect in a 2D semiconductor or insulator", "host": "monolayer MoSe₂ (2H)", "formula": "MoSe2", "defect": "an adatom of Li", "symbol": "Li_ad", "series": ["Adatoms on monolayer MoSe₂, with what is put in changing", "Monolayers with Li as an adatom, with the host changing"], "method": "Plane-wave PAW DFT in our DFT code, on a free-standing monolayer that repeats only in its plane, with no symmetry and no vibrations. r²SCAN+rVV10 made 77 rough relaxations in a cell of 48 sites at one k-point, from different sites, remade bonds, random moves and net spins, and from the lowest neutral shapes among 120 relaxations in the learned potential PET-MAD and in another. r²SCAN+rVV10 relaxed the lowest few at each charge in the main cell of 108 sites at Γ, and HSE06, which has no dispersion here, relaxed the lowest few of those, and each charge's shape at the next. r²SCAN+rVV10 also tried HSE06's lowest. rev-vdW-DF2 relaxed only r²SCAN+rVV10's lowest, or failing that HSE06's. Each of these three functionals has its own lattice, which is held. Forces were brought under 0.025 eV/Å. The charges from −2 to +2 were tried. The screened hybrid is a single point on HSE06's structure. It is r²SCAN with a share of exact exchange that follows the sheet's calculated screening, from 6% at short range to 100% at long range. Spin–orbit coupling is only in the values that name it, which are single points with any moment along the normal. Each listed charge's lowest state in the main cell was tested by our DFT code's search for lower electronic states. A charged cell is corrected to a lone defect by our own form of the dielectric-slab correction (after Komsa and others, Phys. Rev. X 4, 031044), with r²SCAN+rVV10's static polarisabilities and the far atoms' potentials.", "lab_check_and_known_error": "This kind missed its lab check for levels, sites and ionisation energies, and passed it for the type of doping. The levels were measured by tunnelling in Mo and W dichalcogenides on substrates, while these sheets are free, and are themselves uncertain by 0.1 to 0.35 eV. With spin–orbit shifts added, HSE06's one-electron levels missed 21 measured depths by 0.30 eV on average (14% of the gap, against a mark of 10%), mostly by being shallower, and ordered 87% of clearly different pairs rightly. Its charge transition levels missed 12 by 0.29 eV (15%), the screened hybrid's by 0.27 (14%), and both ordered only 55% rightly. HSE06 had the measured type of doping in 24 of 26 cases, and the site, shape or spin in 10 of 14, some of them measured on thicker crystals, and two hosts' ionisation energies missed by 3% on average. Before doubtful measurements were set aside those were 25 of 29, 10 of 15 and, for three hosts, 6%. No formation energy was checked against a measurement. In r²SCAN+rVV10, and mostly in Mo and W dichalcogenides, a cell about twice as large moved formation energies and levels by 0.02 eV on average (under 1% of the mean energy or gap), though a shallow carrier's can move by 0.2. In that functional VASP repeated 49 formation energies to 0.02 eV on average (0.7% of their mean size), and 99 levels to under 0.01 eV (0.3% of the gap). In 59 cases from across this kind, a search with three times the starts found an HSE06 state that was over 0.1 eV lower (4% of a typical gap) at 10 of 195 charges, by up to 0.85 eV, though at none in a Mo or W dichalcogenide.", "definitions": "A defect counts as named while its guests stay near their sites and no other atom leaves its own by most of a bond. Other defects of the same atoms, such as swaps, weren't searched in full. Charge transition levels are thermodynamic, between the lowest shapes and spins found at each charge, and include the weakly screened energy of charging a sheet in vacuum. Of the band gaps, only the screened hybrid's and G₀W₀'s have that energy too, so a level just beyond another method's edge (a negative depth) can be inside a free sheet's gap. The screened hybrid's depths can be a few tenths of an eV too large, as its gap is mostly wider than G₀W₀'s and lacks spin–orbit coupling. A substrate or a dielectric would narrow the gap, and make donors and acceptors shallower. A carrier spreads over the cell if its mean weight on the outer half of the atoms is over 60% of that on all. A charge that is only such a carrier isn't counted, and a method that doesn't hold a charge has no value for its levels. A defect that is positive at mid-gap acts as a donor, and one that is negative as an acceptor, while a neutral one may still be a deep trap. There two charges are given where a level lies within 0.1 eV, and a neutral defect's spread carrier counts as given up. The screening length is 2π times the in-plane polarisability. One-electron levels are Kohn–Sham eigenvalues above that method's valence band, aligned by the far atoms with no charge correction. They're among the ten bands on either side of the last filled one, less those that spread over the cell. Without spin or spin–orbit coupling each holds two electrons. HSE06's solid reservoirs have r²SCAN+rVV10's cells, which are scaled to its own minimum unless they hold layers, chains or molecules. In a limit that is rich in one of the host's elements, the monolayer sets the other's, and no further compound is considered. A method in which the monolayer is unstable against its elements has no such limits. Heights count from the bent sheet, and nearest atoms are in Å from the defect's middle, with z along the normal. Moments are Hirshfeld's. A small v is a vacancy.", "notes": ["At the charge +2, r²SCAN+rVV10 didn't hold a further hole at the defect.", "At the charge -2, r²SCAN+rVV10 didn't hold a further electron at the defect.", "In the screened hybrid the charge -1 is stable over less than 0.15 eV, which is within the method's error."], "host_values": {"lattice_constants_Å": {"HSE06": [3.281], "r²SCAN+rVV10": [3.304], "rev-vdW-DF2": [3.304]}, "bonds_in_HSE06_Å": {"Mo–Se": [2.51]}, "band_gap_eV": {"HSE06": 1.98, "screened hybrid": 2.44, "r²SCAN+rVV10": 1.57, "rev-vdW-DF2": 1.49, "r²SCAN+rVV10 with spin–orbit coupling": 1.46, "G₀W₀ from r²SCAN, on HSE06's structure": 2.18}, "valence_band_from_the_vacuum_eV": {"HSE06": -5.72, "screened hybrid": -5.99, "r²SCAN+rVV10": -5.58, "rev-vdW-DF2": -5.53, "r²SCAN+rVV10 with spin–orbit coupling": -5.48}, "static_screening_length_in_r²SCAN+rVV10_Å": 49.5, "carriers_trapped_by_the_perfect_sheet": {"about": "In the same cells and methods, the sheet with no defect was searched for a pair of holes or of electrons that traps itself, from joined atoms and broken bonds, and in HSE06 for a single carrier, from a few distortions. A positive depth means that they are lower trapped than in the band, and a negative one that the state is metastable. No barrier to trapping was calculated, and none of this was checked against a measurement.", "states": [{"carriers": "an electron", "structure_in_HSE06": "No bond is made or broken. The largest moment is 0.53 μB, on Mo.", "transition": "(0/-1)", "below_the_conduction_band_eV": {"HSE06": -0.29, "screened hybrid": -0.07}}]}, "formation_energy_eV_per_formula_unit": {"HSE06": -2.31, "r²SCAN+rVV10": -2.05, "rev-vdW-DF2": -1.85}}, "formation_energy_when_neutral_eV": {"caution": "Some of these results are doubtful; see the notes after them.", "from bcc Li": {"HSE06": 0.07, "r²SCAN+rVV10": -0.06, "rev-vdW-DF2": 0.06}, "notes_on_the_results": {"caution": ["The defect overlaps its images, so this value depends on the cell's size. In r²SCAN+rVV10 it moves by +0.12 eV from Γ to the zone's boundary."]}}, "energy_released_as_the_free_neutral_atom_joins_the_sheet_eV": {"HSE06": 1.49, "r²SCAN+rVV10": 1.68, "rev-vdW-DF2": 1.49}, "charge_with_the_Fermi_level_at_mid_gap": {"HSE06": "+1", "screened hybrid": "+1", "r²SCAN+rVV10": "+1", "rev-vdW-DF2": "+1"}, "charges_stable_within_the_gap": {"HSE06": [1, 0], "screened hybrid": [1, 0, -1]}, "charge_transition_levels": [{"transition": "(+1/0)", "caution": "Some of these results are doubtful; see the notes after them.", "from_the_vacuum_eV": {"HSE06": -4.3, "screened hybrid": -4.28, "r²SCAN+rVV10": -4.39, "rev-vdW-DF2": -4.41, "r²SCAN+rVV10 with spin–orbit coupling": -4.39}, "above_the_valence_band_eV": {"HSE06": 1.42, "screened hybrid": 1.71, "r²SCAN+rVV10": 1.19, "rev-vdW-DF2": 1.12, "r²SCAN+rVV10 with spin–orbit coupling": 1.09}, "below_the_conduction_band_eV": {"HSE06": 0.55, "screened hybrid": 0.73, "r²SCAN+rVV10": 0.38, "rev-vdW-DF2": 0.37, "r²SCAN+rVV10 with spin–orbit coupling": 0.37}, "notes_on_the_results": {"caution": ["In r²SCAN+rVV10 with spin–orbit coupling a carrier spreads over the cell, unlike in HSE06."]}}, {"transition": "(0/-1)", "from_the_vacuum_eV": {"HSE06": -3.56, "screened hybrid": -3.55}, "above_the_valence_band_eV": {"HSE06": 2.16, "screened hybrid": 2.43}, "below_the_conduction_band_eV": {"HSE06": -0.18, "screened hybrid": 0.0}, "notes_on_the_results": {"caution": ["In HSE06 and the screened hybrid the perfect sheet's own level for trapped electrons is deeper than this one or within 0.2 eV of it, so in this step the defect holds them little better, if at all."]}}], "agreement_of_the_methods": "HSE06, r²SCAN+rVV10 and rev-vdW-DF2 all put the formation energy from the elements within 0.15 eV of zero. HSE06, screened hybrid, r²SCAN+rVV10 and rev-vdW-DF2 agree on its charge at mid-gap. From the vacuum, the 4 functionals' (+1/0) levels span 0.13 eV, or 7% of HSE06's gap. From the vacuum, the 2 functionals' (0/-1) levels span 0.01 eV, or 1% of HSE06's gap.", "states": [{"charge": 1, "method": "HSE06", "net_spin_μB": 0, "structure": "One Li lies 1.59 Å beyond the sheet's outer plane of atoms, in line with a site of Mo along the normal, with 3 Se at 2.51 Å and 1 Mo at 3.22 Å.", "Bader_charges_e": ["Li +0.90"], "one_electron_levels_in_the_gap_eV": {"HSE06": [], "r²SCAN+rVV10 with spin–orbit coupling": []}, "charge_correction_eV": 0.86, "nearest_atoms": ["Li 0.00 0.00 3.27", "Se -1.68 -0.97 1.68", "Se 0.00 1.94 1.68", "Se 1.68 -0.97 1.68", "Mo 0.00 0.00 0.05"], "next_states_found": [{"higher_by_eV": {"HSE06": 0.16}, "net_spin_μB": 0, "structure": "One Li lies 1.71 Å beyond the sheet's outer plane of atoms, in a hollow, with 3 Se at 2.57 Å."}]}, {"charge": 0, "method": "HSE06", "net_spin_μB": 1, "structure": "One Li lies 1.50 Å beyond the sheet's outer plane of atoms, in line with a site of Mo along the normal, with 3 Se at 2.45 and 2.47 (×2) Å and 1 Mo at 3.13 Å.", "largest_moments_μB": ["Mo 0.63", "Mo 0.46", "Mo -0.21", "Mo 0.07", "Mo -0.06", "Mo -0.05"], "Bader_charges_e": ["Li +0.89"], "one_electron_levels_in_the_gap_eV": {"HSE06": ["1.20: up, filled, 70% on Mo, 29% on Se", "0.11: down, filled, 73% on Mo, 27% on Se"], "r²SCAN+rVV10 with spin–orbit coupling": []}, "nearest_atoms": ["Li 0.00 0.00 3.17", "Se -1.63 -1.00 1.64", "Se 1.68 -0.98 1.66", "Se 0.01 2.00 1.72", "Mo 0.04 0.12 0.05"], "next_states_found": [{"higher_by_eV": {"HSE06": 0.05}, "net_spin_μB": 1, "structure": "One Li lies 1.51 Å beyond the sheet's outer plane of atoms, in line with a site of Mo along the normal, with 3 Se at 2.47 Å and 1 Mo at 3.14 Å."}, {"higher_by_eV": {"HSE06": 0.17}, "net_spin_μB": 1, "structure": "One Li lies 1.59 Å beyond the sheet's outer plane of atoms, in a hollow, with 3 Se at 2.46 and 2.52 (×2) Å."}]}, {"charge": -1, "method": "HSE06", "net_spin_μB": 2, "structure": "One Li lies 1.43 Å beyond the sheet's outer plane of atoms, in line with a site of Mo along the normal, with 3 Se at 2.42 (×2) and 2.44 Å and 1 Mo at 3.06 Å.", "largest_moments_μB": ["Mo 0.60", "Mo 0.60", "Mo 0.57", "Mo 0.09", "Mo 0.09", "Mo 0.07", "Mo -0.06"], "Bader_charges_e": ["Li +0.88"], "one_electron_levels_in_the_gap_eV": {"HSE06": ["1.20: up, filled, 71% on Mo, 28% on Se", "1.26: up, filled, 71% on Mo, 29% on Se", "0.74: down, filled, 69% on Mo, 30% on Se"]}, "charge_correction_eV": 0.61, "nearest_atoms": ["Li 0.00 0.00 3.11", "Se 1.66 -0.99 1.64", "Se -1.66 -0.99 1.64", "Se 0.00 2.02 1.74", "Mo 0.00 0.16 0.05"]}], "lowest_neutral_shapes_of_the_search": [{"method": "r²SCAN+rVV10, roughly, in the small cell", "above_the_lowest_eV": 0.0, "net_spin_μB": 1, "structure": "One Li lies 1.52 Å beyond the sheet's outer plane of atoms, in line with a site of Mo along the normal, with 3 Se at 2.47 (×2) and 2.49 Å and 1 Mo at 3.16 Å."}, {"method": "r²SCAN+rVV10, roughly, in the small cell", "above_the_lowest_eV": 0.17, "net_spin_μB": 1, "structure": "One Li lies 1.63 Å beyond the sheet's outer plane of atoms, in a hollow, with 3 Se at 2.49 and 2.55 (×2) Å."}], "run_times": ["r²SCAN+rVV10 single point in our DFT code (48 atoms): 16 s on 4 vCPUs (AMD EPYC).", "r²SCAN+rVV10 rough relaxations of the search, up to eight in turn, in our DFT code, 16 runs (49 atoms): 61 to 11,847 s each on 4 vCPUs (AMD EPYC, Intel Xeon).", "relaxations with a learned potential, and not DFT (49 atoms): 9 s on one shared H100.", "relaxations with the learned potential PET-MAD, and not DFT (49 atoms): 53 s on 16 vCPUs (Intel Xeon).", "r²SCAN+rVV10 single point in our DFT code, 4 runs (108 to 109 atoms): 37 to 99 s each on 16 vCPUs (AMD EPYC).", "r²SCAN+rVV10 relaxation in our DFT code, 11 runs (109 atoms): 58 to 1,211 s each on 16 vCPUs (AMD EPYC, Intel Xeon).", "HSE06 single point in our DFT code (108 atoms): 18 s on one H200.", "HSE06 relaxation in our DFT code, 4 runs (109 atoms): 14 to 31 s each on one H200.", "HSE06 relaxation in our DFT code, 2 runs (109 atoms): 22 to 32 s each on one H100.", "HSE06 search for a lower electronic state in our DFT code (109 atoms): 54 s on one H200.", "r²SCAN+rVV10 search for a lower electronic state in our DFT code, 2 runs (109 atoms): 484 to 520 s each on 16 vCPUs (AMD EPYC).", "screened hybrid single point in our DFT code (108 atoms): 23 s on one H200.", "screened hybrid single point with a search for a lower electronic state in our DFT code (109 atoms): 40 s on one H200.", "rev-vdW-DF2 single point in our DFT code (108 atoms): 30 s on 16 vCPUs (AMD EPYC).", "rev-vdW-DF2 relaxation with a search for a lower electronic state in our DFT code, 3 runs (109 atoms): 70 to 484 s each on 16 vCPUs (AMD EPYC, Intel Xeon).", "r²SCAN+rVV10 spin–orbit single point in our DFT code (108 atoms): 14 s on one H200.", "r²SCAN+rVV10 spin–orbit single point with a search for a lower electronic state in our DFT code, 2 runs (109 atoms): 19 to 59 s each on one H200.", "HSE06 search for a lower electronic state in our DFT code, 2 runs (109 atoms): 50 to 51 s each on one H100.", "screened hybrid single point with a search for a lower electronic state in our DFT code, 2 runs (109 atoms): 120 to 125 s each on one H100."]}